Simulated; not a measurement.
{"formula": "Sr2YAgSe4", "space_group": "P2/m", "property": "phonon spectrum", "method": {"name": "harmonic phonons by finite displacements in r²SCAN+rVV10", "program": "The DFT code for the forces and phonopy 4.13 for the interpolation, with our own scripts for the force constants and sums", "known_error": "In our tests of r²SCAN on insulators without moments, the highest optical frequency at Γ, without any longitudinal shift, was typically 1.3% from the measured one (91 crystals) and the entropy at 298 K 1.2% (62), with nine in ten within about 6 and 4%, but one soft polar mode was 30% too low."}, "notes": ["The force constants are from frozen waves at 8 distinct wavevectors, on a superlattice that is at least 8 Å across.", "The LO–TO splitting is from Born charges and ε∞ found by perturbation theory with r²SCAN.", "The optical frequencies at Γ are without the shift of the longitudinal modes.", "On a superlattice under 10 Å across the displacements may be off by 5% or more, since it has few of the long waves on which they rest.", "The sums over the modes are given whether or not the crystal survives to each temperature, and leave out anharmonicity and thermal expansion.", "An instability between the calculated wavevectors could be missed, as could a weak one to a uniform strain.", "The Debye temperature is that of a Debye spectrum with the same mean frequency, and can lie far from the usual one, which rests on the sound waves.", "The dispersion's lines are in the reciprocal axes of the conventional cell, and run from Γ up to the wave that doubles the primitive cell. A point with * is interpolated, which is least sure for the lowest branches, and can make a real mode imaginary. At ζ = 0 the longitudinal modes have their shift for that direction. On a superlattice under 10 Å across, a low mode with * can be off by half or more, as one was in our test of HfVGe.", "Wavevectors q are in the reciprocal axes of the conventional cell.", "The remaining notes are on the crystal's structure and ground state.", "r²SCAN+rVV10 puts Cu's and Ag's filled d levels too high, so such a compound's gap is typically 0.6 to 1.1 eV too narrow, and can close."], "structure": {"cell": {"a": 7.297, "b": 4.254, "c": 7.368, "beta": 109.83}, "sites": [["Ag", "1a", 0, 0, 0], ["Sr", "1e", 0.5, 0.5, 0], ["Sr", "1g", 0.5, 0, 0.5], ["Y", "1f", 0, 0.5, 0.5], ["Se", "2m", 0.2319, 0, 0.7361], ["Se", "2n", 0.2276, 0.5, 0.249]], "relaxed_in": "r²SCAN+rVV10", "starting_structure": "a calculated one from the Alexandria database"}, "values": {"has_imaginary_modes": false, "highest_frequency_cm-1": 223, "optical_frequencies_at_gamma_cm-1": [28, 30, 39, 62, 77, 97, 104, 105, 109, 119, 131, 134, 140, 143, 148, 150, 155, 167, 174, 174, 198], "highest_longitudinal_frequency_at_gamma_cm-1": 223, "frequencies_at_zone_boundary_cm-1": {"q = (1/2, 1/2, 1/2)": [12, 29, 46, 50, 67, 81, 82, 97, 100, 105, 109, 111, 127, 130, 133, 145, 148, 151, 155, 165, 168, 175, 182, 194], "q = (0, 1/2, 0)": [16, 32, 50, 62, 77, 93, 94, 99, 99, 106, 108, 123, 126, 133, 137, 142, 152, 153, 159, 162, 164, 172, 176, 182], "q = (0, 1/2, 1/2)": [18, 33, 49, 62, 70, 86, 91, 94, 112, 113, 120, 121, 125, 128, 137, 144, 147, 154, 157, 159, 165, 174, 176, 177], "q = (1/2, 1/2, 0)": [18, 34, 50, 68, 70, 82, 88, 90, 110, 113, 115, 123, 126, 130, 139, 140, 147, 152, 154, 160, 163, 173, 174, 185], "q = (1/2, 0, 1/2)": [26, 29, 30, 36, 46, 68, 68, 74, 96, 100, 107, 112, 132, 134, 143, 144, 147, 150, 154, 154, 170, 177, 186, 188], "q = (1/2, 0, 0)": [28, 30, 39, 49, 53, 70, 78, 80, 90, 95, 102, 112, 116, 123, 140, 142, 143, 148, 148, 162, 164, 171, 209, 210], "q = (0, 0, 1/2)": [29, 30, 41, 42, 45, 78, 80, 85, 87, 92, 109, 112, 116, 116, 138, 142, 143, 147, 148, 150, 168, 178, 192, 222]}, "dispersion_cm-1": {"(ζ, 0, 0)": {"ζ = 0": [0, 0, 0, 28, 31, 39, 63, 77, 99, 104, 105, 109, 120, 131, 134, 139, 147, 150, 155, 165, 174, 174, 197, 215], "ζ = 1/8*": [15, 15, 23, 29, 35, 41, 64, 76, 97, 102, 106, 111, 119, 132, 136, 140, 146, 147, 155, 163, 173, 174, 199, 214], "ζ = 1/4*": [25, 27, 29, 37, 46, 54, 68, 72, 94, 95, 109, 112, 120, 134, 139, 140, 141, 143, 153, 161, 171, 172, 203, 213], "ζ = 3/8*": [27, 30, 35, 48, 49, 69, 74, 78, 86, 92, 109, 111, 121, 125, 140, 141, 142, 144, 151, 161, 167, 171, 207, 212], "ζ = 1/2": [28, 30, 39, 49, 53, 70, 78, 80, 90, 95, 102, 112, 116, 123, 140, 142, 143, 148, 148, 162, 164, 171, 209, 210]}, "(0, ζ, 0)": {"ζ = 0": [0, 0, 0, 30, 31, 39, 62, 80, 97, 104, 106, 109, 119, 131, 134, 143, 148, 149, 150, 167, 174, 174, 198, 215], "ζ = 1/8*": [20, 24, 33, 33, 41, 49, 61, 87, 94, 104, 108, 112, 120, 133, 135, 144, 145, 148, 154, 165, 171, 172, 193, 214], "ζ = 1/4*": [25, 32, 44, 47, 51, 71, 83, 89, 101, 109, 110, 121, 124, 129, 138, 142, 146, 148, 158, 159, 165, 167, 183, 208], "ζ = 3/8*": [19, 32, 48, 58, 68, 85, 89, 99, 101, 106, 114, 124, 129, 130, 141, 141, 149, 151, 154, 162, 163, 166, 175, 197], "ζ = 1/2": [16, 32, 50, 62, 77, 93, 94, 99, 99, 106, 108, 123, 126, 133, 137, 142, 152, 153, 159, 162, 164, 172, 176, 182]}, "(0, 0, ζ)": {"ζ = 0": [0, 0, 0, 28, 31, 42, 64, 77, 100, 104, 105, 109, 125, 131, 134, 139, 144, 150, 155, 160, 167, 174, 193, 222], "ζ = 1/8*": [13, 14, 23, 29, 32, 45, 65, 76, 99, 103, 105, 110, 123, 132, 136, 139, 144, 148, 155, 156, 167, 176, 193, 222], "ζ = 1/4*": [22, 24, 33, 36, 40, 55, 70, 73, 96, 98, 109, 111, 119, 133, 138, 140, 141, 144, 152, 153, 168, 178, 193, 222], "ζ = 3/8*": [27, 29, 39, 40, 44, 73, 74, 80, 87, 95, 111, 112, 116, 124, 138, 140, 144, 144, 150, 151, 168, 179, 192, 222], "ζ = 1/2": [29, 30, 41, 42, 45, 78, 80, 85, 87, 92, 109, 112, 116, 116, 138, 142, 143, 147, 148, 150, 168, 178, 192, 222]}}, "density_of_states": {"bin_width_cm-1": 20, "percent_of_modes": [1, 10, 7, 8, 11, 13, 13, 17, 14, 4, 2, 0]}, "mean_frequency_cm-1": 114, "mean_frequency_by_element_cm-1": {"Ag": 36, "Sr": 120, "Y": 132, "Se": 127}, "debye_temperature_of_the_mean_frequency_K": 219, "widest_gap_cm-1": 0, "zero_point_energy_meV_per_atom": 21.3, "vibrational_free_energy_meV_per_atom": {"50 K": 20, "100 K": 13, "200 K": -15, "298 K": -55, "600 K": -221, "1000 K": -500}, "vibrational_entropy_J_per_K_mol_atoms": {"50 K": 7.8, "100 K": 18.8, "200 K": 33.9, "298 K": 43.4, "600 K": 60.6, "1000 K": 73.3}, "isochoric_heat_capacity_J_per_K_mol_atoms": {"50 K": 11.6, "100 K": 19.6, "200 K": 23.4, "298 K": 24.2, "600 K": 24.8, "1000 K": 24.9}, "isochoric_specific_heat_at_298_K_J_per_g_K": 0.282, "mean_on_site_force_constant_N_per_m": {"Ag": 11, "Sr": 84, "Y": 103, "Se": 81}, "rms_displacement_along_one_axis_at_298_K_Å": {"Ag": 0.274, "Sr": 0.103, "Y": 0.095, "Se": 0.1}, "rms_displacement_along_one_axis_at_0_K_Å": {"Ag": 0.071, "Sr": 0.044, "Y": 0.042, "Se": 0.044}, "rms_displacement_by_axis_at_298_K_Å": {"Ag": {"a": 0.324, "b": 0.216, "c": 0.244}, "Sr": {"a": 0.11, "b": 0.096, "c": 0.102}, "Y": {"a": 0.093, "b": 0.09, "c": 0.107}, "Se": {"a": 0.099, "b": 0.102, "c": 0.099}}}, "ground_state": {"method": "r²SCAN+rVV10", "program": "dft", "energy_above_hull_meV_per_atom": 77, "magnetic_order": "none"}, "notes_on_the_results": {"notes": ["The zone's boundary is listed only where a wave doubles the cell. The softest mode there has 93% of its kinetic energy on Ag. Ag moves furthest.", "The spectrum has no gap wider than 6 cm⁻¹."]}, "run_times": {"this_property": ["r²SCAN+rVV10 single point (8 atoms, 128 k-points): 26 s on 4 vCPUs (Intel Xeon).", "r²SCAN+rVV10 single point, 77 runs: from 9 s (8 atoms, 128 k-points) to 52 s (16 atoms, 64 k-points) on 16 vCPUs, summing to 29 min.", "r²SCAN DFPT permittivity and Born charges with their ground state (8 atoms, 80 k-points, further k-points of its own for the field's response): 58 s on 16 vCPUs (Intel Xeon).", "phonopy, phonon spectrum and thermal properties from given force constants (8 atoms): 1 s on 4 vCPUs (AMD EPYC).", "phonopy, phonon density of states from given force constants (8 atoms): 1 s on 4 vCPUs (AMD EPYC).", "phonopy, phonon dispersion from given force constants (8 atoms): 1 s on 4 vCPUs (AMD EPYC).", "Together these used 8.0 vCPU-hours."]}}